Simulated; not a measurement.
{"formula": "YAu8Ga2", "space_group": "C2/m", "property": "relaxed structure and formation energy", "method": {"name": "r²SCAN", "program": "dft", "known_error": "On alloys and other crystals with few anions or none in our tests, it missed measured formation enthalpies by 0.05 eV per atom and volumes by 1.5% on average. Its competing phases and elements may have used any of our builds. Put on one zero, their energies agreed within 0.13 meV per atom in nine of ten, but about one magnetic run in fifty ended in another state."}, "notes": ["A learned potential took the relaxation's first steps, and DFT finished it. No distortion of lower symmetry was looked for, except any that an order of spins or orbitals brings, so the crystal may be unstable against one.", "The values with spin–orbit coupling rest on a further run, with no atom moved. All the others leave it out.", "The hull is built from a list of measured and predicted phases of these elements, in the same method. Most of those were relaxed by a learned potential and then loosely by DFT, which in a few left the potential's cell as it was.", "In our tests the cohesive energies of 22 transition metals missed by 0.4 eV per atom on average, and a compound carries its elements' errors in proportion.", "The states at the Fermi level are averaged over about 0.1 eV.", "A label such as Au1 counts that element's sites, in the structure's order.", "The formation energy is relative to hcp Y (ferromagnetic in r²SCAN, unlike the real metal; the moments lower that metal by about 40 meV per Y atom), fcc Au and α-Ga.", "Our list of phases has no other structure of this formula, so none was compared."], "structure": {"cell": {"a": 14.143, "b": 4.226, "c": 7.806, "beta": 119.08}, "sites": [["Y", "2a", 0, 0, 0], ["Au", "4i", 0.097, 0, 0.4701], ["Au", "4i", 0.1831, 0, 0.8946], ["Au", "4i", 0.3344, 0, 0.7057], ["Au", "4i", 0.4594, 0, 0.2535], ["Ga", "4i", 0.2793, 0, 0.293]], "relaxed_in": "r²SCAN", "before_relaxation": {"source": "a calculated one from the Alexandria database", "space_group": "C2/m", "cell": {"a": 14.278, "b": 4.301, "c": 7.727, "beta": 118.17}, "sites": [["Y", "2a", 0, 0, 0], ["Au", "4i", 0.0955, 0, 0.4655], ["Au", "4i", 0.1836, 0, 0.8969], ["Au", "4i", 0.3369, 0, 0.7145], ["Au", "4i", 0.4573, 0, 0.2527], ["Ga", "4i", 0.2798, 0, 0.3036]]}}, "values": {"formation_energy_eV_per_atom": -0.329, "energy_above_hull_meV_per_atom": 39, "cohesive_energy_eV_per_atom": 3.71, "band_gap_eV": 0.0, "states_at_fermi_level_per_eV_per_atom": 0.27, "unenhanced_sommerfeld_coefficient_mJ_per_K2_per_mol_of_atoms": 0.64, "density_g_per_cm3": 14.7, "volume_Å3_per_atom": 18.53, "magnetic_order": "none", "formation_energy_with_spin_orbit_eV_per_atom": -0.337, "band_gap_with_spin_orbit_eV": 0.0, "states_at_fermi_level_with_spin_orbit_per_eV_per_atom": 0.27, "dimensions_of_bonding": 3, "is_polar": false, "nearest_neighbours_Å": {"Au–Ga": 2.66, "Y–Au": 3.08}, "neighbours": {"Y": "12 Au at 3.08 to 3.23 Å and 2 Ga at 3.47 Å", "Au1": "2 Ga at 2.79 Å, 9 Au (7 at 2.81 to 3.00 and 2 at 3.38 Å) and 1 Y at 3.23 Å", "Au2": "3 Ga (1 at 2.72 and 2 at 2.77 Å), 6 Au at 2.76 to 3.13 Å and 1 Y at 3.08 Å", "Au3": "3 Ga (2 at 2.66 and 1 at 2.92 Å), 5 Au at 2.77 to 3.13 Å and 2 Y at 3.16 Å", "Au4": "1 Ga at 2.71 Å, 9 Au (5 at 2.76 to 2.81 and 4 at 3.38 to 3.53 Å) and 2 Y at 3.13 Å", "Ga": "9 Au at 2.66 to 2.92 Å and 1 Y at 3.47 Å [1 more Au at 3.47 Å]"}, "lowest_mixture_of_other_formulas": [{"formula": "Au3Ga2", "space_group": "Pnma", "share_of_atoms": 0.455, "formation_energy_eV_per_atom": -0.187, "structure_is_from": "Alexandria"}, {"formula": "YAu6", "space_group": "P4_2/ncm", "share_of_atoms": 0.318, "formation_energy_eV_per_atom": -0.448, "structure_is_by_analogy": true}, {"formula": "YAu4", "space_group": "I4/m", "share_of_atoms": 0.227, "formation_energy_eV_per_atom": -0.62, "structure_is_by_analogy": true}], "energy_above_that_mixture_meV_per_atom": 39}, "notes_on_the_results": {"notes": ["No lower state came from starting with parallel spins."]}, "run_times": {"relaxation_and_ground_state": ["The learned potential PET-MAD, first guess at the structure, which DFT may not use (11 atoms): 19 s on 4 vCPUs (AMD EPYC).", "r²SCAN single point, 2 runs (11 atoms): 19 s (200 k-points, light settings) and 21 s (48 k-points, spin-polarised) on 4 vCPUs (AMD EPYC).", "r²SCAN single point, 3 runs (11 atoms): from 9 s (200 k-points, spin-polarised, light settings) to 14 s (480 k-points) on 16 vCPUs (AMD EPYC), summing to 35 s.", "r²SCAN relaxation (11 atoms, 200 k-points, 6 steps): 19 s on 16 vCPUs (AMD EPYC).", "r²SCAN single point with band energies (11 atoms, 225 k-points, bands at 296 k-points): 18 s on 16 vCPUs (AMD EPYC).", "r²SCAN single point with density of states (11 atoms, 108 k-points, 864-point k-mesh for the density of states): 11 s on 16 vCPUs (AMD EPYC).", "r²SCAN+SOC single point with density of states (11 atoms, 108 k-points, 864-point k-mesh for the density of states): 52 s on 16 vCPUs (AMD EPYC).", "Together these used 40 vCPU-minutes."]}}